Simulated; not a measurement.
{"formula": "Na5InS4", "space_group": "P2_1/m", "property": "orbital make-up of the electronic states", "method": {"name": "r²SCAN, with Löwdin's projections of the states", "program": "our DFT code", "known_error": "In our tests on 61 crystals, our DFT code and VASP agreed within 0.05 eV on a centre and 1 point on a share nine times in ten, but another choice of orbitals often changes a share by 10 to 60% of itself, and typically moves a centre by 0.1 eV, or by 0.3 for an early metal's d and 0.7 for a metal's p."}, "notes": ["Our DFT code projects the states on free atoms' orbitals, made orthogonal by Löwdin's method, and our own script averages over energy, so counts and shares are approximate.", "A shell's centre is the mean energy of the middle 80% of its filled states, over all its element's atoms, and its marks are the means around their 10% and 90% points. Its count includes its share of the bonds, so a formally empty shell has one too.", "Energies are from the valence-band top, and states are counted down to −17 eV. A shell may have gaps between its marks, so its centre is a mean and needn't be a level. Weight in a distant band can pull a mark far out, and the centre too.", "The shares of the highest filled and the lowest empty state are means over any states that are degenerate with them. Those within 0.3 eV can differ, since a flatter band nearby can outweigh that state.", "These states are calculated without spin–orbit coupling, which would split In 5p.", "The remaining notes are on the crystal's structure and ground state.", "The gap in r²SCAN is typically 20 to 30% too narrow, by our tests."], "caution": "Some of these results are doubtful; see the notes after them.", "values": {"filled_shells": {"In 5s": {"electrons_per_atom": 0.9, "centre_eV": -5.64, "lower_mark_eV": -11.6, "upper_mark_eV": -4.2}, "In 5p": {"electrons_per_atom": 1.6, "centre_eV": null, "lower_mark_eV": null, "upper_mark_eV": -1.6}, "S 3p": {"electrons_per_atom": 5.1, "centre_eV": -1.13, "lower_mark_eV": -2.7, "upper_mark_eV": -0.4}}, "shares_within_0.3_eV_of_the_valence_band_top_percent": {"S 3p": 98, "the rest": 2}, "shares_within_0.3_eV_of_the_conduction_band_bottom_percent": {"S 3p": 18, "In 5s": 15, "In 5p": 1, "the rest": 66}, "shares_of_the_highest_filled_state_percent": {"S 3p": 98, "the rest": 2}, "shares_of_the_lowest_empty_state_percent": {"In 5s": 14, "S 3p": 12, "the rest": 74}}, "structure": {"cell": {"a": 6.77, "b": 8.768, "c": 7.821, "beta": 91.11}, "sites": [["Na", "2a", 0, 0, 0], ["Na", "2e", 0.0261, 0.25, 0.4726], ["Na", "2e", 0.331, 0.25, 0.8393], ["Na", "4f", 0.3436, 0.5202, 0.335], ["In", "2e", 0.6391, 0.25, 0.1765], ["S", "2e", 0.2714, 0.25, 0.1788], ["S", "2e", 0.7596, 0.25, 0.8798], ["S", "4f", 0.233, 0.5187, 0.6716]], "relaxed_in": "r²SCAN", "starting_structure": "a calculated one from the Materials Project"}, "ground_state": {"method": "r²SCAN", "program": "our DFT code", "energy_above_hull_meV_per_atom": 0, "magnetic_order": "none"}, "notes_on_the_results": {"notes": ["Part of In 5p lies far down, among the s bands, which pull its lower mark down to −10.9 eV, and can pull its centre too, which comes out at −4.72 eV, so neither is given as a value.", "The rest of the states lies in shells that aren't named, such as most elements' outer s, or in no orbital, as between the atoms. At the conduction-band bottom it is so large that the named shells are a poor description. Most metals' empty p shells aren't projected on, so their neighbours' counts and shares take in part of that weight."]}, "run_times": {"this_property": ["Our DFT code, r²SCAN single point with density of states (20 atoms, 48 k-points, 392-point k-mesh for the density of states): 33 s on 16 vCPUs (AMD EPYC)."]}}